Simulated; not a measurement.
{"formula": "BaYSi4N7", "space_group": "P6_3mc", "property": "infrared spectrum", "method": {"name": "r²SCAN, from the harmonic vibrations at Γ and the Born charges", "program": "dft", "known_error": "In our tests of r²SCAN on 200 measured infrared and Raman lines of 41 crystals, half of the frequencies were within 1.6% and nine in ten within 7%, soft ones worst, but no intensity was compared with a measurement."}, "notes": ["By symmetry, the optical modes are 13E2, seen in Raman spectra alone; 9A1 + 12E1, seen in both Raman and infrared spectra; and 3A2 + 10B1 + 3B2, seen in neither.", "Only a few kinds of bond are examined in naming a mode's motion, so it may also stretch others.", "The lines are at their harmonic, transverse frequencies. Stability away from Γ wasn't calculated. Intensities are areas, averaged over directions and for a mole of the formula as it's written. A relative one has the largest as 100, and is null where symmetry forbids the line. Brackets give the direction of the field that is absorbed. Only the main shares of the kinetic energy are given.", "The remaining notes are on the crystal's structure and ground state.", "The gap in r²SCAN is typically 20 to 30% too narrow, by our tests."], "values": {"infrared_active_lines": 21, "strongest_line_cm-1": 787, "its_intensity_km_per_mol": 3680, "total_intensity_km_per_mol": 16606, "highest_polar_longitudinal_frequency_cm-1": 1055, "lines": [{"frequency_cm-1": 102, "symmetry": "E2", "relative_intensity": null, "raman_active": true, "kinetic_energy": "Ba 90%"}, {"frequency_cm-1": 119, "symmetry": "B1", "relative_intensity": null, "raman_active": false, "kinetic_energy": "Ba 94%"}, {"frequency_cm-1": 135, "symmetry": "E1 (⊥ c)", "relative_intensity": 4, "raman_active": true, "kinetic_energy": "Ba 68%"}, {"frequency_cm-1": 141, "symmetry": "A1 (∥ c)", "relative_intensity": 2, "raman_active": true, "kinetic_energy": "Ba 68%"}, {"frequency_cm-1": 149, "symmetry": "B2", "relative_intensity": null, "raman_active": false, "kinetic_energy": "N 78%, Si 22%"}, {"frequency_cm-1": 152, "symmetry": "E2", "relative_intensity": null, "raman_active": true, "kinetic_energy": "Y 62%, N 18%, Si 16%"}, {"frequency_cm-1": 173, "symmetry": "A2", "relative_intensity": null, "raman_active": false, "kinetic_energy": "N 78%, Si 22%"}, {"frequency_cm-1": 191, "symmetry": "E2", "relative_intensity": null, "raman_active": true, "kinetic_energy": "Si 48%, N 33%"}, {"frequency_cm-1": 203, "symmetry": "E1 (⊥ c)", "relative_intensity": 12, "raman_active": true, "kinetic_energy": "Y 57%, Si 22%, N 20%"}, {"frequency_cm-1": 209, "symmetry": "B1", "relative_intensity": null, "raman_active": false, "kinetic_energy": "Y 87%"}, {"frequency_cm-1": 233, "symmetry": "A1 (∥ c)", "relative_intensity": 8, "raman_active": true, "kinetic_energy": "Y 68%, Si 18%"}, {"frequency_cm-1": 260, "symmetry": "E1 (⊥ c)", "relative_intensity": 2, "raman_active": true, "kinetic_energy": "N 82%"}, {"frequency_cm-1": 280, "symmetry": "E2", "relative_intensity": null, "raman_active": true, "kinetic_energy": "N 76%, Si 17%"}, {"frequency_cm-1": 294, "symmetry": "E2", "relative_intensity": null, "raman_active": true, "kinetic_energy": "Si 65%, N 32%"}, {"frequency_cm-1": 296, "symmetry": "B1", "relative_intensity": null, "raman_active": false, "kinetic_energy": "Si 55%, N 43%"}, {"frequency_cm-1": 326, "symmetry": "E1 (⊥ c)", "relative_intensity": 18, "raman_active": true, "kinetic_energy": "Si 80%, N 20%"}, {"frequency_cm-1": 353, "symmetry": "A2", "relative_intensity": null, "raman_active": false, "kinetic_energy": "Si 51%, N 49%"}, {"frequency_cm-1": 355, "symmetry": "B2", "relative_intensity": null, "raman_active": false, "kinetic_energy": "Si 51%, N 49%"}, {"frequency_cm-1": 397, "symmetry": "E2", "relative_intensity": null, "raman_active": true, "kinetic_energy": "N 51%, Si 47%"}, {"frequency_cm-1": 405, "symmetry": "E1 (⊥ c)", "relative_intensity": 41, "raman_active": true, "kinetic_energy": "N 65%, Si 33%"}, {"frequency_cm-1": 421, "symmetry": "B1", "relative_intensity": null, "raman_active": false, "kinetic_energy": "Si 78%, N 19%"}, {"frequency_cm-1": 438, "symmetry": "E2", "relative_intensity": null, "raman_active": true, "kinetic_energy": "N 66%, Si 31%"}, {"frequency_cm-1": 442, "symmetry": "E1 (⊥ c)", "relative_intensity": 0, "raman_active": true, "kinetic_energy": "N 58%, Si 42%"}, {"frequency_cm-1": 444, "symmetry": "A1 (∥ c)", "relative_intensity": 26, "raman_active": true, "kinetic_energy": "N 65%, Si 35%"}, {"frequency_cm-1": 492, "symmetry": "E1 (⊥ c)", "relative_intensity": 9, "raman_active": true, "kinetic_energy": "N 70%, Si 28%"}, {"frequency_cm-1": 517, "symmetry": "E2", "relative_intensity": null, "raman_active": true, "kinetic_energy": "N 83%, Si 16%"}, {"frequency_cm-1": 526, "symmetry": "B1", "relative_intensity": null, "raman_active": false, "kinetic_energy": "N 83%, Si 16%"}, {"frequency_cm-1": 531, "symmetry": "E2", "relative_intensity": null, "raman_active": true, "kinetic_energy": "N 74%, Si 25%"}, {"frequency_cm-1": 559, "symmetry": "A1 (∥ c)", "relative_intensity": 4, "raman_active": true, "kinetic_energy": "Si 74%, N 25%"}, {"frequency_cm-1": 565, "symmetry": "E1 (⊥ c)", "relative_intensity": 22, "raman_active": true, "kinetic_energy": "N 78%, Si 21%"}, {"frequency_cm-1": 585, "symmetry": "A1 (∥ c)", "relative_intensity": 8, "raman_active": true, "kinetic_energy": "Si 66%, N 33%", "motion": "stretches Si–N"}, {"frequency_cm-1": 618, "symmetry": "B1", "relative_intensity": null, "raman_active": false, "kinetic_energy": "Si 70%, N 30%", "motion": "stretches Si–N"}, {"frequency_cm-1": 665, "symmetry": "A1 (∥ c)", "relative_intensity": 21, "raman_active": true, "kinetic_energy": "N 76%, Si 24%", "motion": "stretches Si–N"}, {"frequency_cm-1": 694, "symmetry": "B1", "relative_intensity": null, "raman_active": false, "kinetic_energy": "N 79%, Si 21%", "motion": "stretches Si–N"}, {"frequency_cm-1": 734, "symmetry": "E1 (⊥ c)", "relative_intensity": 3, "raman_active": true, "kinetic_energy": "N 71%, Si 29%", "motion": "stretches Si–N"}, {"frequency_cm-1": 745, "symmetry": "E2", "relative_intensity": null, "raman_active": true, "kinetic_energy": "N 61%, Si 39%", "motion": "stretches Si–N"}, {"frequency_cm-1": 780, "symmetry": "A1 (∥ c)", "relative_intensity": 41, "raman_active": true, "kinetic_energy": "N 73%, Si 27%", "motion": "stretches Si–N"}, {"frequency_cm-1": 787, "symmetry": "E1 (⊥ c)", "relative_intensity": 100, "raman_active": true, "kinetic_energy": "Si 52%, N 48%", "motion": "stretches Si–N"}, {"frequency_cm-1": 791, "symmetry": "B1", "relative_intensity": null, "raman_active": false, "kinetic_energy": "N 87%"}, {"frequency_cm-1": 795, "symmetry": "A1 (∥ c)", "relative_intensity": 0, "raman_active": true, "kinetic_energy": "N 96%"}, {"frequency_cm-1": 798, "symmetry": "E2", "relative_intensity": null, "raman_active": true, "kinetic_energy": "Si 51%, N 49%", "motion": "stretches Si–N"}, {"frequency_cm-1": 847, "symmetry": "B2", "relative_intensity": null, "raman_active": false, "kinetic_energy": "N 73%, Si 27%", "motion": "stretches Si–N"}, {"frequency_cm-1": 847, "symmetry": "A2", "relative_intensity": null, "raman_active": false, "kinetic_energy": "N 73%, Si 27%", "motion": "stretches Si–N"}, {"frequency_cm-1": 872, "symmetry": "B1", "relative_intensity": null, "raman_active": false, "kinetic_energy": "N 80%, Si 20%", "motion": "stretches Si–N"}, {"frequency_cm-1": 884, "symmetry": "E2", "relative_intensity": null, "raman_active": true, "kinetic_energy": "N 77%, Si 23%", "motion": "stretches Si–N"}, {"frequency_cm-1": 897, "symmetry": "E1 (⊥ c)", "relative_intensity": 76, "raman_active": true, "kinetic_energy": "N 79%, Si 21%", "motion": "stretches Si–N"}, {"frequency_cm-1": 948, "symmetry": "E2", "relative_intensity": null, "raman_active": true, "kinetic_energy": "N 79%, Si 21%", "motion": "stretches Si–N"}, {"frequency_cm-1": 950, "symmetry": "E1 (⊥ c)", "relative_intensity": 17, "raman_active": true, "kinetic_energy": "N 77%, Si 23%", "motion": "stretches Si–N"}, {"frequency_cm-1": 983, "symmetry": "A1 (∥ c)", "relative_intensity": 36, "raman_active": true, "kinetic_energy": "N 86%", "motion": "stretches Si–N"}, {"frequency_cm-1": 1045, "symmetry": "B1", "relative_intensity": null, "raman_active": false, "kinetic_energy": "N 76%, Si 24%", "motion": "stretches Si–N"}]}, "structure": {"cell": {"a": 6.058, "c": 9.87}, "sites": [["Ba", "2b", "1/3", "2/3", 0], ["Y", "2b", "1/3", "2/3", 0.3733], ["Si", "2a", 0, 0, 0.4516], ["Si", "6c", 0.1742, 0.8258, 0.6832], ["N", "2a", 0, 0, 0.2605], ["N", "6c", 0.1524, 0.8476, 0.5113], ["N", "6c", 0.4874, 0.5126, 0.7355]], "relaxed_in": "r²SCAN", "starting_structure": "a calculated one from the Materials Project"}, "ground_state": {"method": "r²SCAN", "program": "dft", "energy_above_hull_meV_per_atom": 0, "magnetic_order": "none"}, "notes_on_the_results": {"notes": ["The Born charges, as means over directions and each element's atoms, are 2.67 for Ba, 4.04 for Y, 3.20 for Si and −2.79 for N. A line's dipole needn't follow from the mean Born charges, since their principal values run from −3.27 to −2.17 for N."]}, "run_times": {"this_property": ["r²SCAN DFPT Γ-point phonons, permittivity and Born charges with their ground state (26 atoms, 48 k-points, further k-points of its own for the field's response): 60 s on 16 vCPUs (AMD EPYC)."]}}